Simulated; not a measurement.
{"formula": "Tl2Mn3Cl8", "space_group": "C2/m", "property": "band gap", "method": {"name": "HSE06, without phonons or spin–orbit coupling, but for the values that name the coupling", "program": "dft", "known_error": "In our tests on 44 magnetic insulators of 3d metals, HSE06 missed the measured gap, mostly an edge of absorption, by 0.7 eV on average, and was usually too wide."}, "notes": ["Whether the gap is direct is judged in the zone of the magnetic cell, which is twice as large as the crystal's primitive cell and folds its bands.", "Excitations within a partly filled d shell can absorb light far below this gap.", "That is with the moments along c, and is only an estimate, since a magnet's band edges may be other states in the two methods.", "The remaining notes are on the crystal's structure and ground state.", "r²SCAN+U+rVV10 can choose the wrong magnetic order, or give one to a crystal that really has none."], "values": {"band_gap_eV": 4.75, "gap_type": "indirect", "least_direct_gap_eV": 4.82, "band_gap_with_spin_orbit_eV": 4.48, "sizes_of_the_largest_moments_within_atomic_spheres_μB": {"Mn": 4.48}}, "structure": {"cell": {"a": 15.258, "b": 7.496, "c": 6.521, "beta": 107.13}, "sites": [["Tl", "4i", 0.2649, 0, 0.8342], ["Mn", "2a", 0, 0, 0], ["Mn", "4h", 0, 0.2605, 0.5], ["Cl", "4i", 0.0962, 0, 0.3976], ["Cl", "4i", 0.394, 0, 0.5497], ["Cl", "8j", 0.0938, 0.2355, 0.8888]], "relaxed_in": "r²SCAN+U+rVV10 (U = 1.7 eV on Mn)", "starting_structure": "a calculated one from the Alexandria database"}, "ground_state": {"method": "r²SCAN+U+rVV10", "program": "dft", "energy_above_hull_meV_per_atom": 40, "band_gap_eV": 4.02, "band_gap_with_spin_orbit_eV": 3.75, "magnetic_order": "antiferromagnetic"}, "notes_on_the_results": {"notes": ["The gap with spin–orbit coupling is HSE06's, less the 0.27 eV that the coupling takes from the gap in r²SCAN+U+rVV10 on this structure."]}, "run_times": {"this_property": ["HSE06 single point with band energies (26 atoms, 12 k-points, bands at 9 k-points, spin-polarised): 71 s on 32 vCPUs (Intel Xeon)."]}}